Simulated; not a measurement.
{"formula": "HfNiGe", "space_group": "F-43m", "property": "phonon spectrum", "method": {"name": "harmonic phonons by finite displacements in r²SCAN", "program": "The DFT code for the forces and phonopy 4.13 for the interpolation, with our own scripts for the force constants and sums", "known_error": "In our tests of r²SCAN on insulators without moments, the highest optical frequency at Γ, without any longitudinal shift, was typically 1.3% from the measured one (91 crystals) and the entropy at 298 K 1.2% (62), with nine in ten within about 6 and 4%, but one soft polar mode was 30% too low."}, "notes": ["The force constants are from frozen waves at 8 distinct wavevectors, on a superlattice that is at least 16 Å across.", "The LO–TO splitting is from Born charges and ε∞ found by perturbation theory with r²SCAN.", "The optical frequencies at Γ are without the shift of the longitudinal modes.", "The sums over the modes are given whether or not the crystal survives to each temperature, and leave out anharmonicity and thermal expansion.", "An instability between the calculated wavevectors could be missed, as could a weak one to a uniform strain.", "The Debye temperature is that of a Debye spectrum with the same mean frequency, and can lie far from the usual one, which rests on the sound waves.", "The dispersion's lines are in the reciprocal axes of the conventional cell, and run from Γ up to the wave that doubles the primitive cell. A point with * is interpolated, which is least sure for the lowest branches, and can make a real mode imaginary. At ζ = 0 the longitudinal modes have their shift for that direction.", "The values leave out spin–orbit coupling.", "The remaining notes are on the crystal's structure and ground state.", "In an intermetallic compound, boride, carbide or silicide of a transition metal, the gap in r²SCAN can be too wide as well as too narrow."], "structure": {"cell": {"a": 5.818}, "sites": [["Hf", "4a", 0, 0, 0], ["Ni", "4c", 0.25, 0.25, 0.25], ["Ge", "4b", 0.5, 0.5, 0.5]], "relaxed_in": "r²SCAN", "starting_structure": "a calculated one from the Open Quantum Materials Database"}, "values": {"has_imaginary_modes": false, "highest_frequency_cm-1": 274, "optical_frequencies_at_gamma_cm-1": [198, 198, 198, 246, 246, 246], "highest_longitudinal_frequency_at_gamma_cm-1": 274, "frequencies_at_zone_boundary_cm-1": {"L": [104, 104, 160, 181, 181, 209, 244, 244, 247], "X": [112, 112, 113, 187, 187, 230, 240, 240, 252]}, "dispersion_cm-1": {"(ζ, 0, 0)": {"ζ = 0": [0, 0, 0, 198, 198, 199, 246, 246, 274], "ζ = 1/4*": [41, 41, 71, 194, 198, 198, 246, 246, 274], "ζ = 1/2": [77, 77, 121, 187, 196, 196, 243, 243, 271], "ζ = 3/4*": [102, 102, 121, 191, 191, 209, 241, 241, 263], "ζ = 1": [112, 112, 113, 187, 187, 230, 240, 240, 252]}, "(ζ, ζ, 0)": {"ζ = 0": [0, 0, 0, 198, 198, 199, 246, 246, 274], "ζ = 1/4*": [57, 59, 99, 192, 193, 199, 245, 246, 270], "ζ = 1/2": [100, 101, 145, 181, 195, 202, 239, 244, 257], "ζ = 3/4*": [111, 115, 128, 181, 199, 221, 236, 241, 249], "ζ = 1": [112, 112, 113, 187, 187, 230, 240, 240, 252]}, "(ζ, ζ, ζ)": {"ζ = 0": [0, 0, 0, 198, 198, 199, 246, 246, 274], "ζ = 1/8*": [36, 36, 64, 197, 197, 198, 246, 246, 273], "ζ = 1/4": [68, 68, 119, 192, 192, 194, 245, 245, 267], "ζ = 3/8*": [94, 94, 153, 185, 185, 198, 244, 244, 256], "ζ = 1/2": [104, 104, 160, 181, 181, 209, 244, 244, 247]}}, "density_of_states": {"bin_width_cm-1": 20, "percent_of_modes": [0, 0, 1, 2, 5, 15, 6, 3, 0, 25, 7, 7, 24, 4]}, "mean_frequency_cm-1": 184, "mean_frequency_by_element_cm-1": {"Hf": 135, "Ni": 224, "Ge": 192}, "debye_temperature_of_the_mean_frequency_K": 352, "widest_gap_cm-1": 19, "branch_groups": [{"branches": 3, "range_cm-1": [0, 160], "kinetic_energy_percent": {"Hf": 77, "Ge": 13, "Ni": 10}}, {"branches": 6, "range_cm-1": [179, 274], "kinetic_energy_percent": {"Ni": 45, "Ge": 43, "Hf": 12}}], "zero_point_energy_meV_per_atom": 34.2, "vibrational_free_energy_meV_per_atom": {"50 K": 34, "100 K": 31, "200 K": 15, "298 K": -12, "600 K": -136, "1000 K": -360}, "vibrational_entropy_J_per_K_mol_atoms": {"50 K": 2.1, "100 K": 8.8, "200 K": 21.5, "298 K": 30.5, "600 K": 47.3, "1000 K": 59.9}, "isochoric_heat_capacity_J_per_K_mol_atoms": {"50 K": 5.3, "100 K": 14.4, "200 K": 21.4, "298 K": 23.2, "600 K": 24.5, "1000 K": 24.8}, "isochoric_specific_heat_at_298_K_J_per_g_K": 0.225, "mean_on_site_force_constant_N_per_m": {"Hf": 220, "Ni": 181, "Ge": 164}, "rms_displacement_along_one_axis_at_298_K_Å": {"Hf": 0.059, "Ni": 0.063, "Ge": 0.063}, "rms_displacement_along_one_axis_at_0_K_Å": {"Hf": 0.028, "Ni": 0.038, "Ge": 0.036}}, "ground_state": {"method": "r²SCAN", "program": "dft", "energy_above_hull_meV_per_atom": 0, "magnetic_order": "none"}, "notes_on_the_results": {"notes": ["The zone's boundary is listed only where a wave doubles the cell. The softest mode there has 78% of its kinetic energy on Hf and 18% on Ni, and moves the atoms mostly across the wavevector. Hf moves furthest."]}, "run_times": {"this_property": ["r²SCAN single point, 8 runs: from 9 s (3 atoms, 1,024 k-points) to 57 s (6 atoms, 512 k-points) on 4 vCPUs (AMD EPYC), summing to 5.4 min.", "r²SCAN single point, 16 runs (12 atoms, 256 k-points): 17 to 47 s each on 16 vCPUs (AMD EPYC), summing to 8.2 min.", "r²SCAN DFPT permittivity and Born charges with their ground state (3 atoms, 7×7×7 k-mesh, further k-points of its own for the field's response): 14 s on 4 vCPUs (AMD EPYC).", "phonopy, phonon spectrum and thermal properties from given force constants (3 atoms): 1 s on 4 vCPUs (AMD EPYC).", "phonopy, phonon density of states from given force constants (3 atoms): 1 s on 4 vCPUs (AMD EPYC).", "phonopy, phonon dispersion from given force constants (3 atoms): 1 s on 4 vCPUs (AMD EPYC).", "Together these used 2.6 vCPU-hours."]}}